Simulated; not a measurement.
{"property": "XPS core-level shifts at a defect", "host": "litharge-type SnO", "formula": "SnO", "space_group": "P4/nmm", "defect": "N on a site of O", "symbol": "N_O(-1)", "charge": -1, "series": ["Core-level shifts of the host's atoms around a guest on a site of O in litharge-type SnO"], "method": "Every value is calculated by DFT, and not measured, in the plane-wave PAW program VASP 6.6.1. The cell has 120 sites, on a lattice from r²SCAN in our DFT code, with one mean-value k-point, a cutoff of 410 eV and the PAW files N, O and Sn_d. The start is the lowest state of this charge in an earlier search of many sites, shapes and spins, in r²SCAN and HSE06. Its relaxation is in the meta-GGA r²SCAN, as a closed shell. That state's bonds, charges and core levels are used to choose at most three atoms, within 5.5 Å of the defect. On that structure, r²SCAN, the screened hybrid HSE06 and the GGA PBEsol give each one's binding energy as the difference of two total energies (ΔSCF), without and with a whole core hole. Its electron leaves the cell, the valence electrons relax, and the atoms and the other core electrons are held. The hole has no spin, and there is no spin–orbit coupling. Such an energy holds a constant of the PAW file, so only its shift is given, from a reference in the same supercell. Our own code aligns each cell with the perfect one by its far atoms' core levels, and takes out the potential of a charged defect's images, as Kumagai and Oba's point charges (Phys. Rev. B 89, 195205) in the crystal's calculated static permittivity. Bader charges are from critic2, with the smooth valence density summed in the whole density's basins, so they can differ from all-electron ones. The warm-ups start from neutral atoms' density, which in a charged cell draws a harmless warning from VASP's mixer (BRMIX).", "definitions": "A positive shift is to a higher binding energy. It's that between two peaks of one sample, with one Fermi level, in the limit of few defects. A defect that moves the Fermi level also moves all the peaks together, which isn't counted. A charged defect's own potential is counted, with no screening by free carriers or by a nearby defect of the other sign. The initial-state part is from the Kohn–Sham core level in the ground state, and the screening part is the rest, which is negative where the electrons screen the hole better than at the reference. The final state is the one that an SCF with a closed shell reached, and there are no satellites, widths or intensities. Few atoms lie beside a dilute defect, so a shift doesn't show that its peak could be seen. A small v is a vacancy.", "lab_check": "This method missed its lab check, whose mark was a mean miss of 25%. On 36 shifts of a host's atom with one or two known bonds changed, r²SCAN's mean miss was 0.63 eV, or 56% of the measured shifts' mean size (59% in HSE06 and 52% in PBEsol). Of the 34 that were measured at 0.3 eV or more, it gave 33 the right sign and 1 almost no shift, but it gave the smaller shift of Si–H in silicon the wrong sign. All are lines of O, C, Si, Ge or As, so no metal's line was checked, and none was measured at a lone defect in a bulk crystal. They are of the same bond at a surface, at an interface or in a film, where its strain, screening and charge differ. Our shift was too large in 13 of the 14 where our defect was charged (mostly O–H), and too small in 15 of the 22 where it was neutral. On 6 shifts between two forms of a guest, mostly in heavily doped or implanted samples, r²SCAN's mean miss was 2.55 eV (89%), with every sign right. Most of that miss is from two shifts in SiO₂ between forms of opposite charge, which it made about 2.5 times too large.", "known_error": "In our tests in r²SCAN, a cell about twice as large moved 35 shifts at 16 charged defects by a mean 0.02 eV (1.5% of their mean size) and at most 0.08, and 12 shifts at 6 neutral ones by a mean 0.04 eV (6%) and at most 0.15, at a deep defect in silicon. A cutoff of 600 eV with harder PAW files for the light elements moved 20 shifts by a mean 0.01 eV (0.7%). Like atoms' core levels in the perfect cells differ by up to 0.04 eV, and mostly by under 0.01, so a shift of under 0.1 eV means little. Searching 61 defects again, with three times the random moves, found a lower state at 7 of their 183 stable charges (4%).", "notes": ["N's own line isn't given, as this defect is the reference for N's other forms in this crystal."], "lines": [{"line": "Sn 3d", "atom": "Sn5", "which": "the Sn whose bonds the defect changes most, or one of several such, which is on or near a site of its own, 2.2 Å from the nearest part of the defect", "neighbours_in_r²SCAN": "1 N at 2.17 Å and 3 O at 2.27 to 2.28 Å", "Bader_charge_in_r²SCAN_e": 1.25, "against": "the line of Sn in the perfect crystal", "shift_eV": {"r²SCAN": -0.52, "HSE06": -0.53, "PBEsol": -0.49}, "agreement_between_methods": "The three methods agree on the sign. They span 0.04 eV, or 8% of their mean size.", "parts_in_r²SCAN_eV": {"initial_state": -0.42, "screening": -0.1}, "alignment_and_images_included_in_r²SCAN_eV": -0.16, "reference_sites_in_r²SCAN": [{"neighbours": "4 O at 2.23 Å", "Bader_charge_e": 1.32}]}, {"line": "O 1s", "atom": "O6", "which": "of the O at and around the defect, the one with the largest initial-state shift, which is on or near a site of its own, 2.8 Å from the nearest part of the defect", "neighbours_in_r²SCAN": "4 Sn at 2.17 to 2.28 Å and 1 N at 2.77 Å", "Bader_charge_in_r²SCAN_e": -1.32, "against": "the line of O in the perfect crystal", "shift_eV": {"r²SCAN": -0.31, "HSE06": -0.31, "PBEsol": -0.29}, "agreement_between_methods": "The three methods agree on the sign. They span 0.02 eV, or 7% of their mean size.", "parts_in_r²SCAN_eV": {"initial_state": -0.32, "screening": 0.01}, "alignment_and_images_included_in_r²SCAN_eV": -0.16, "reference_sites_in_r²SCAN": [{"neighbours": "4 Sn at 2.23 Å", "Bader_charge_e": -1.32}]}], "structure_in_r²SCAN": {"shape": "One N lies on a 4-fold site of O, with 4 Sn at 2.17 Å and 4 O at 2.77 to 2.78 Å.", "largest_force_eV_per_Å": 0.01, "triplet_above_the_closed_shell_at_this_structure_and_k_point_eV": 0.77, "nearest_and_most_shifted_atoms": {"columns": "atom, x, y and z (Å from the defect's middle), Bader charge (e), and initial-state shift (eV; O 1s and Sn 3d) from its own site in the perfect crystal, or for one of the defect's own atoms from its reference", "rows": ["N1 0.000 0.000 0.000 -1.58 –", "Sn2 1.851 -0.009 1.129 +1.24 -0.42", "Sn3 0.009 1.838 -1.151 +1.24 -0.42", "Sn4 -1.852 0.010 1.128 +1.25 -0.42", "Sn5 -0.011 -1.840 -1.149 +1.25 -0.42", "O6 1.976 1.937 -0.005 -1.32 -0.32", "O7 -1.978 -1.935 -0.005 -1.32 -0.32", "O8 1.961 -1.967 -0.025 -1.32 -0.30", "O9 -1.965 1.963 -0.030 -1.32 -0.30", "O10 0.021 3.782 0.037 -1.32 -0.26", "O11 -0.026 -3.786 0.037 -1.32 -0.26", "O12 3.825 -0.018 -0.066 -1.32 -0.26", "O13 -3.831 0.017 -0.060 -1.32 -0.26", "Sn14 0.003 1.896 3.759 +1.31 -0.10", "Sn15 -0.005 -1.900 3.758 +1.31 -0.10", "Sn16 1.903 -0.004 -3.778 +1.31 -0.10"]}, "primitive_cell_Å": ["3.8079 0.0000 0.0000", "0.0000 3.8079 0.0000", "0.0000 0.0000 4.9387"], "supercell_matrix": [[-1, -2, 2], [2, 1, 2], [-2, 3, 0]], "nearest_image_Å": 13}, "run_times": ["r²SCAN relaxation in VASP, with core levels and a triplet's single point (120 atoms): 711 s on 16 vCPUs (AMD EPYC).", "r²SCAN relaxation of the perfect cell in VASP, with core levels (120 atoms): 358 s on 16 vCPUs (Intel Xeon).", "r²SCAN single point in VASP, and its Bader charges in critic2, 2 runs (120 atoms): 309 to 399 s each on 16 vCPUs (AMD EPYC).", "r²SCAN single points without a core hole and with each, in VASP, from a semilocal warm-up, 3 runs (120 atoms): 776 to 1,772 s each on 16 vCPUs (AMD EPYC, Intel Xeon).", "HSE06 single point without a core hole, in VASP, from a semilocal warm-up, 2 runs (120 atoms): 1,122 to 1,603 s each on 16 vCPUs (AMD EPYC).", "HSE06 single point with a core hole, in VASP, from a semilocal warm-up, 4 runs (120 atoms): 1,395 to 1,562 s each on 16 vCPUs (AMD EPYC, Intel Xeon).", "PBEsol single points without a core hole and with each, in VASP, from a semilocal warm-up, 3 runs (120 atoms): 269 to 496 s each on 16 vCPUs (AMD EPYC, Intel Xeon).", "PBEsol single point without a core hole, in VASP, from a semilocal warm-up (120 atoms): 191 s on 16 vCPUs (AMD EPYC)."]}